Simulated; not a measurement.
{"title": "The resistivity that PdSi's own point defects add", "method": "Plane-wave PAW DFT, at 570 eV with a Fermi–Dirac smearing of 0.1 eV. In a small cell of 64 sites, r²SCAN relaxed each defect from one or more shaken starts with no symmetry, and the lowest end was searched for lower electronic and magnetic states in each functional but LAK, which is run without spin, and only where r²SCAN finds no moment. A moment that gains under 0.01 eV is dropped. That form, and up to two within 0.2 eV of it, were then relaxed with their symmetry held in a large cell of 192 sites at the crystal's own lattice, which chose between them. The resistivity is that of a lone defect in the infinite metal, to all orders in the large cell's self-consistent potential (on 3×3×3 k-points), and is averaged over its equivalent sites and orientations. One at.% is one defect for each 100 of the crystal's atoms. For each self-interstitial (Pd and Si), one further start was the lowest form of our separate search, in which a learned potential proposed forms and DFT relaxed them. Its end was ranked in the large cell too, and is taken if it's lower by about 0.02 eV or more. PBEsol, RPBE and LAK take the same structure, scaled to their own volume of the crystal. It's the cold, dilute limit, with no phonons, clusters or Kondo effect, and with no spin–orbit coupling unless that is named.", "our tests": "In our r²SCAN tests on about ten symmetric defects in six good metals, a denser mesh or a smearing of 0.04 eV changed the resistivity by at most 2%, and a cell of half the size by at most 4% (or 5% for one very weak scatterer). On 28 impurities' places, about twice as many fresh starts of the same kinds found nothing lower by more than about 0.01 eV, but other kinds of start often did. The functionals' spread is no bound on the error.", "lab check": "This method passed its lab check on elemental metals. The main method differed from the measured residual resistivities of 67 solutes and vacancies, in 12 elemental metals, by 30% on average, where our limit for passing is 35%. The 6 vacancies were off by a factor of 1.6 on average (5 too high), and the 12 solutes in cobalt by a factor of 1.6 on average (11 too low). The worst was a magnetic solute, too low by a factor of 4.9 in r²SCAN, but within a quarter in three other functionals. The main method differed from 6 less certain values, among them Ru's only two, by a factor of 2.3 on average. We found no measurement for Rh, Ir or a compound.", "host": {"formula": "PdSi", "structure": "MnP type", "space group": "Pnma (62)", "a, b and c in r²SCAN, Å": [5.583, 3.447, 6.136]}, "defects": [{"defect": "Si as an extra atom that has pushed Pd off its site", "the added resistivity in the dilute limit, in µΩ·cm per at.%, as a mean over directions": {"r²SCAN": 38.1, "PBEsol": 37.9, "RPBE": 38.9, "LAK": 38.9}, "the methods' range, as % of their mean": 3, "that resistivity along each axis, in r²SCAN": {"a": 27.0, "b": 38.9, "c": 48.5}, "that resistivity from the small cell, in r²SCAN": {"relaxed": 38.9}, "the relaxed defect, in r²SCAN": {"nearest atoms' distances from it, Å (and those of their sites in the perfect crystal)": ["2 Si at 2.32 (2.14)", "1 Pd at 2.36 (0.50)", "1 Si at 2.44 (2.25)", "1 Si at 2.52 (2.59)", "1 Pd at 2.54 (2.56)"], "largest move of a host atom, Å": 1.87, "swelling of the crystal at a fixed number of sites, Å³, from the stress": 21.2, "Bader charge, e": 0.27, "host atoms' median Bader charges, e": {"Si": 0.62, "Pd": -0.62}}, "search": {"starts": 5, "of which ended in this form": 1, "next lowest ends, in r²SCAN": [{"eV higher, in the large cell": 0.65, "nearest atoms": {"Si": 4, "Pd": 6}, "shortest distance, Å": 2.34}]}, "doubts": ["Some of these results are doubtful; see the notes after them."], "notes_on_the_results": {"doubts": ["A host atom has moved 1.87 Å from its site, so the method is less reliable for it."]}}, {"defect": "Pd between the sites", "the added resistivity in the dilute limit, in µΩ·cm per at.%, as a mean over directions": {"r²SCAN": 8.16, "PBEsol": 8.07, "RPBE": 8.19, "LAK": 8.32}, "the methods' range, as % of their mean": 3, "that resistivity along each axis, in r²SCAN": {"a": 7.43, "b": 8.87, "c": 8.18}, "that resistivity from the small cell, in r²SCAN": {"relaxed": 7.99}, "the relaxed defect, in r²SCAN": {"nearest atoms' distances from it, Å (and those of their sites in the perfect crystal)": ["2 Si at 2.28 (2.00)", "1 Si at 2.29 (2.00)", "1 Si at 2.33 (2.21)", "2 Pd at 2.65 (2.39)", "1 Pd at 2.66 (2.48)", "2 Pd at 2.73 (2.56)", "1 Pd at 2.74 (2.67)"], "largest move of a host atom, Å": 0.36, "swelling of the crystal at a fixed number of sites, Å³, from the stress": 20.0, "Bader charge, e": -1.15, "host atoms' median Bader charges, e": {"Si": 0.62, "Pd": -0.62}}, "search": {"starts": 5, "of which ended in this form": 5}}, {"defect": "a vacancy on the Si site", "the added resistivity in the dilute limit, in µΩ·cm per at.%, as a mean over directions": {"r²SCAN": 16.3, "PBEsol": 15.4, "RPBE": 16.8, "LAK": 17.9}, "the methods' range, as % of their mean": 15, "that resistivity along each axis, in r²SCAN": {"a": 12.1, "b": 16.8, "c": 20.1}, "that resistivity from the small cell, in r²SCAN": {"relaxed": 17.1, "with the host's atoms left on their sites": 19.7}, "the relaxed defect, in r²SCAN": {"nearest atoms' distances from the empty site, Å (and those of their sites in the perfect crystal)": ["1 Pd at 2.46 (2.44)", "2 Pd at 2.51 (2.47)", "1 Pd at 2.57 (2.53)", "2 Pd at 2.63 (2.59)", "2 Si at 2.65 (2.76)"], "largest move of a host atom, Å": 0.1, "swelling of the crystal at a fixed number of sites, Å³, from the stress": -6.3}, "search": {"starts": 1}}, {"defect": "a vacancy on the Pd site", "the added resistivity in the dilute limit, in µΩ·cm per at.%, as a mean over directions": {"r²SCAN": 18.1, "PBEsol": 17.9, "RPBE": 17.8, "LAK": 18.0}, "the methods' range, as % of their mean": 2, "that resistivity along each axis, in r²SCAN": {"a": 16.0, "b": 16.4, "c": 21.9}, "that resistivity from the small cell, in r²SCAN": {"relaxed": 17.1, "with the host's atoms left on their sites": 10.8}, "the relaxed defect, in r²SCAN": {"nearest atoms' distances from the empty site, Å (and those of their sites in the perfect crystal)": ["1 Si at 2.26 (2.53)", "2 Si at 2.30 (2.47)", "1 Si at 2.31 (2.44)", "2 Si at 2.56 (2.59)"], "largest move of a host atom, Å": 0.27, "swelling of the crystal at a fixed number of sites, Å³, from the stress": -6.8}, "search": {"starts": 1}}, {"defect": "Si on the Pd site", "the added resistivity in the dilute limit, in µΩ·cm per at.%, as a mean over directions": {"r²SCAN": 32.2, "PBEsol": 32.4, "RPBE": 33.8, "LAK": 32.6}, "the methods' range, as % of their mean": 5, "that resistivity along each axis, in r²SCAN": {"a": 21.8, "b": 32.6, "c": 42.1}, "that resistivity from the small cell, in r²SCAN": {"relaxed": 32.4, "with the host's atoms left on their sites": 31.7}, "the relaxed defect, in r²SCAN": {"nearest atoms' distances from it, Å (and those of their sites in the perfect crystal)": ["2 Si at 2.39 (2.31)", "1 Si at 2.47 (2.32)", "1 Si at 2.48 (2.58)", "1 Pd at 2.72 (2.87)", "2 Si at 2.76 (2.70)", "1 Pd at 2.77 (2.79)"], "largest move of a host atom, Å": 0.16, "distance from the site's middle, Å": 0.25, "swelling of the crystal at a fixed number of sites, Å³, from the stress": 4.2, "Bader charge, e": 0.16, "host atoms' median Bader charges, e": {"Si": 0.62, "Pd": -0.62}}, "search": {"starts": 1}}, {"defect": "Pd on the Si site", "the added resistivity in the dilute limit, in µΩ·cm per at.%, as a mean over directions": {"r²SCAN": 15.2, "PBEsol": 14.4, "RPBE": 15.3, "LAK": 16.4}, "the methods' range, as % of their mean": 13, "that resistivity along each axis, in r²SCAN": {"a": 10.1, "b": 16.6, "c": 19.0}, "that resistivity from the small cell, in r²SCAN": {"relaxed": 16.2, "with the host's atoms left on their sites": 19.3}, "the relaxed defect, in r²SCAN": {"nearest atoms' distances from it, Å (and those of their sites in the perfect crystal)": ["2 Si at 2.43 (2.65)", "2 Pd at 2.68 (2.40)", "1 Pd at 2.69 (2.48)", "1 Pd at 2.70 (2.56)", "2 Pd at 2.80 (2.70)"], "largest move of a host atom, Å": 0.28, "distance from the site's middle, Å": 0.16, "swelling of the crystal at a fixed number of sites, Å³, from the stress": 2.0, "Bader charge, e": -0.41, "host atoms' median Bader charges, e": {"Si": 0.62, "Pd": -0.62}}, "search": {"starts": 1}}], "off its composition": {"about": "The host's chemical potentials are those of dilute vacancies and antisites (and of any self-interstitials that were calculated) at a low temperature. An excess is held by the commonest of them, as long as that has under 2% of its sites at 400 °C. Near that limit, or near a switch, several defects share it. In our tests the given value was then up to 45% off at that limit, and up to severalfold or more at a switch. No second phase is allowed for, so a real compound may not get that far off its composition.", "energies of formation at the exact composition, eV": {"Si as an extra atom that has pushed Pd off its site": {"r²SCAN": 2.5, "PBEsol": 2.7, "RPBE": 2.22}, "Pd between the sites": {"r²SCAN": 2.2, "PBEsol": 2.15, "RPBE": 1.99}, "a vacancy on the Si site": {"r²SCAN": 0.81, "PBEsol": 0.95, "RPBE": 0.75}, "a vacancy on the Pd site": {"r²SCAN": 0.82, "PBEsol": 0.95, "RPBE": 0.75}, "Si on the Pd site": {"r²SCAN": 1.39, "PBEsol": 1.6, "RPBE": 1.19}, "Pd on the Si site": {"r²SCAN": 1.67, "PBEsol": 1.6, "RPBE": 1.6}}, "the switch for Pd": "As the excess grows another defect takes it over, unless a second phase forms first. In equilibrium at 400 °C, with no vibrations, the fraction of their sites that each has at that switch is about 6e-03 in PBEsol. In r²SCAN and RPBE there's none while they're dilute.", "an excess of Pd, below the switch": {"is held by": {"r²SCAN": "a vacancy on the Si site", "PBEsol": "a vacancy on the Si site", "RPBE": "a vacancy on the Si site"}, "added resistivity in the dilute limit, µΩ·cm for each at.% more Pd": {"r²SCAN": 32.6, "PBEsol": 30.8, "RPBE": 33.6}}, "an excess of Pd, above the switch": {"is held by": {"r²SCAN": "a vacancy on the Si site", "PBEsol": "Pd on the Si site", "RPBE": "a vacancy on the Si site"}, "added resistivity in the dilute limit, µΩ·cm for each at.% more Pd": {"r²SCAN": 32.6, "PBEsol": 14.4, "RPBE": 33.6}}, "the switch for Si": "As the excess grows another defect takes it over, unless a second phase forms first. In equilibrium at 400 °C, with no vibrations, the fraction of their sites that each has at that switch is about 2e-02 in r²SCAN, 6e-03 in PBEsol and 5e-03 in RPBE.", "an excess of Si, below the switch": {"is held by": {"r²SCAN": "a vacancy on the Pd site", "PBEsol": "a vacancy on the Pd site", "RPBE": "a vacancy on the Pd site"}, "added resistivity in the dilute limit, µΩ·cm for each at.% more Si": {"r²SCAN": 36.2, "PBEsol": 35.8, "RPBE": 35.6}}, "an excess of Si, above the switch": {"is held by": {"r²SCAN": "Si on the Pd site", "PBEsol": "Si on the Pd site", "RPBE": "Si on the Pd site"}, "added resistivity in the dilute limit, µΩ·cm for each at.% more Si": {"r²SCAN": 32.2, "PBEsol": 32.4, "RPBE": 33.8}}}, "series": ["The resistivity of compounds for wiring that are off their composition", "The resistivity of self-interstitials in conductors for wiring", "The resistivity of vacancies in conductors for wiring", "The resistivity of antisites in conductors for wiring"], "structures, in r²SCAN": {"crystal": {"primitive vectors, Å": [[0.0, -3.4474, 0.0], [-5.5831, 0.0, 0.0], [0.0, 0.0, -6.136]], "atoms, Å": ["Si -4.6011 -2.5855 -2.626", "Si -0.982 -0.8618 -3.51", "Si -1.8096 -2.5855 -0.442", "Si -3.7735 -0.8618 -5.6939", "Pd -5.5667 -2.5855 -4.9632", "Pd -0.0164 -0.8618 -1.1728", "Pd -2.7752 -2.5855 -4.2407", "Pd -2.8079 -0.8618 -1.8952"], "supercell, in primitive vectors": [[-3, 2, 0], [-3, -2, 0], [-3, 0, 2]]}, "Si as an extra atom that has pushed Pd off its site": {"place in the crystal, Å": [-8.606, -6.033, 1.458], "nearest atoms, from there": ["Si 0 0 0", "Si -0.714 1.924 -1.088", "Si -0.714 -1.924 -1.088", "Pd 1.5 0 1.826", "Si 1.332 0 -2.044", "Si -1.391 0 2.099", "Pd -2.529 0 -0.222", "Pd 3.133 0 -0.345", "Si 2.04 2.164 1.242", "Si 2.04 -2.164 1.242", "Pd 0.12 2.018 2.903", "Pd 0.12 -2.018 2.903", "Pd 0.245 -3.599 0.443", "Pd 0.245 3.599 0.443", "Pd 0.215 -1.736 -3.394", "Pd 0.215 1.736 -3.394", "Pd -2.57 1.717 -2.629", "Pd -2.57 -1.717 -2.629", "Si -3.532 1.73 1.164", "Si -3.532 -1.73 1.164", "Si 1.211 -3.477 -1.918", "Si 1.211 3.477 -1.918", "Pd -2.546 -3.455 -0.289", "Pd -2.546 3.455 -0.289", "Si -1.629 -3.492 2.049", "Si -1.629 3.492 2.049"]}, "Pd between the sites": {"place in the crystal, Å": [-1.782, -0.862, -5.57], "nearest atoms, from there": ["Pd 0 0 0", "Si 0.033 1.995 -1.095", "Si 0.033 -1.995 -1.095", "Si -2.29 0 0.086", "Si 0.868 0 2.161", "Pd -1.083 1.944 1.445", "Pd -1.083 -1.944 1.445", "Pd 1.9 0 -1.865", "Pd 1.885 1.873 0.623", "Pd 1.885 -1.873 0.623", "Pd -1.05 0 -2.536", "Si 3.606 0 -0.131", "Pd -1.017 0 3.685", "Si -2.002 -3.481 -0.157", "Si -2.002 3.481 -0.157", "Si 0.795 -3.48 2.103", "Si 0.795 3.48 2.103", "Si 0.78 0 -4.087", "Pd -3.84 0 -1.727", "Pd -3.833 1.786 0.62", "Pd -3.833 -1.786 0.62", "Pd 1.797 3.518 -1.766", "Pd 1.797 -3.518 -1.766", "Si 2.773 1.73 2.948", "Si 2.773 -1.73 2.948", "Pd -1.059 3.527 -2.527", "Pd -1.059 -3.527 -2.527"]}, "a vacancy on the Si site": {"place in the crystal, Å": [-4.601, -2.586, -2.626], "nearest atoms, from there": ["Pd 1.833 0 -1.637", "Pd -1.056 1.725 1.486", "Pd -1.056 -1.725 1.486", "Pd -1.003 0 -2.365", "Pd 1.802 -1.767 0.749", "Pd 1.802 1.767 0.749", "Si -1.887 1.662 -0.848", "Si -1.887 -1.662 -0.848", "Si -0.008 -3.35 0.007", "Si -0.008 3.35 0.007", "Si 2.751 0 2.125", "Si -2.765 0 2.17", "Si 0.785 -1.679 -3.031", "Si 0.785 1.679 -3.031", "Si 0.813 1.699 3.024", "Si 0.813 -1.699 3.024", "Pd -0.959 0 3.807", "Si 3.595 -1.694 -0.881", "Si 3.595 1.694 -0.881", "Pd -3.756 0 -1.623", "Pd 1.814 -3.411 -1.621", "Pd 1.814 3.411 -1.621", "Pd -3.792 1.715 0.721", "Pd -3.792 -1.715 0.721", "Pd -0.975 -3.452 -2.342", "Pd -0.975 3.452 -2.342", "Si 2.788 0 -3.922"]}, "a vacancy on the Pd site": {"place in the crystal, Å": [-5.567, -2.586, -4.963], "nearest atoms, from there": ["Si 0.841 0 2.101", "Si -0.949 1.557 1.398", "Si -0.949 -1.557 1.398", "Si -1.726 0 -1.541", "Si 1.766 -1.716 -0.703", "Si 1.766 1.716 -0.703", "Pd 2.766 0 0.678", "Pd -2.777 0 0.686", "Pd -0.03 -1.667 -2.338", "Pd -0.03 1.667 -2.338", "Pd -0.006 -3.351 0.013", "Pd -0.006 3.351 0.013", "Si 0.982 0 -3.802", "Si 3.751 0 -1.623", "Pd -0.036 1.702 3.81", "Pd -0.036 -1.702 3.81", "Si -1.814 -3.415 -1.611", "Si -1.814 3.415 -1.611", "Si -3.784 1.73 -0.74", "Si -3.784 -1.73 -0.74", "Si 0.957 -3.439 2.359", "Si 0.957 3.439 2.359", "Pd 2.741 -1.705 3.056", "Pd 2.741 1.705 3.056", "Pd 2.757 1.729 -3.064", "Pd 2.757 -1.729 -3.064"]}, "Si on the Pd site": {"place in the crystal, Å": [-5.567, -2.586, -4.963], "nearest atoms, from there": ["Si -0.038 0 0.246", "Si -1.693 0 -1.604", "Si -0.942 1.812 1.505", "Si -0.942 -1.812 1.505", "Si 1.778 -1.815 -0.761", "Si 1.778 1.815 -0.761", "Si 0.979 0 2.498", "Pd 2.648 0 0.658", "Pd -2.77 0 0.69", "Pd -0.033 -1.817 -2.397", "Pd -0.033 1.817 -2.397", "Pd 0.015 -3.524 -0.008", "Pd 0.015 3.524 -0.008", "Si 0.939 0 -3.789", "Si 3.737 0 -1.611", "Si -3.77 1.714 -0.723", "Si -3.77 -1.714 -0.723", "Pd -0.036 1.761 3.836", "Pd -0.036 -1.761 3.836", "Si -1.819 -3.465 -1.614", "Si -1.819 3.465 -1.614", "Si 0.958 -3.474 2.336", "Si 0.958 3.474 2.336", "Pd 2.742 1.71 -3.065", "Pd 2.742 -1.71 -3.065", "Pd 2.747 -1.731 3.051", "Pd 2.747 1.731 3.051"]}, "Pd on the Si site": {"place in the crystal, Å": [-4.601, -2.586, -2.626], "nearest atoms, from there": ["Pd -0.156 0 0.004", "Si -1.828 1.571 -0.795", "Si -1.828 -1.571 -0.795", "Pd 1.921 0 -1.72", "Pd 1.841 -1.815 0.757", "Pd 1.841 1.815 0.757", "Pd -1.01 0 -2.546", "Pd -1.114 1.903 1.628", "Pd -1.114 -1.903 1.628", "Si -0.003 -3.35 0", "Si -0.003 3.35 0", "Si 2.736 0 2.114", "Si -2.736 0 2.174", "Si 0.81 1.722 3.039", "Si 0.81 -1.722 3.039", "Si 0.802 -1.683 -3.074", "Si 0.802 1.683 -3.074", "Pd -0.969 0 3.831", "Pd -3.753 0 -1.63", "Si 3.617 -1.71 -0.891", "Si 3.617 1.71 -0.891", "Pd 1.823 -3.418 -1.631", "Pd 1.823 3.418 -1.631", "Pd -3.795 1.708 0.727", "Pd -3.795 -1.708 0.727", "Pd -0.972 -3.399 -2.329", "Pd -0.972 3.399 -2.329"]}}, "run_times": ["r²SCAN relaxation of the perfect crystal (8 atoms): 34 s on 8 vCPUs (AMD EPYC).", "r²SCAN relaxations from several starts, without symmetry, in the DFT code, 8 runs (63 to 65 atoms): 387 to 1,100 s each on 16 vCPUs (AMD EPYC, Intel Xeon).", "r²SCAN relaxation, 7 runs (191 to 193 atoms): 322 to 768 s each on 16 vCPUs (AMD EPYC).", "r²SCAN search for lower electronic states in the DFT code, 6 runs (63 to 65 atoms): 329 to 547 s each on 16 vCPUs (AMD EPYC).", "PBEsol stresses of the perfect crystal, for its volume, in the DFT code (8 atoms): 67 s on 8 vCPUs (Intel Xeon).", "PBEsol search for lower electronic states in the DFT code, 6 runs (63 to 65 atoms): 150 to 1,297 s each on 16 vCPUs (AMD EPYC, Intel Xeon).", "RPBE stresses of the perfect crystal, for its volume, in the DFT code (8 atoms): 67 s on 8 vCPUs (Intel Xeon).", "RPBE search for lower electronic states in the DFT code, 6 runs (63 to 65 atoms): 184 to 345 s each on 16 vCPUs (AMD EPYC, Intel Xeon).", "r²SCAN residual resistivity in the DFT code, 16 runs (63 to 193 atoms): 77 to 1,176 s each on 16 vCPUs (AMD EPYC, Intel Xeon).", "PBEsol residual resistivity in the DFT code, 6 runs (191 to 193 atoms): 346 to 759 s each on 16 vCPUs (AMD EPYC, Intel Xeon).", "RPBE residual resistivity in the DFT code, 6 runs (191 to 193 atoms): 356 to 629 s each on 16 vCPUs (AMD EPYC, Intel Xeon).", "LAK stresses of the perfect crystal, for its volume, in the DFT code (8 atoms): 85 s on 8 vCPUs (AMD EPYC).", "LAK residual resistivity in the DFT code, 5 runs (191 to 193 atoms): 393 to 605 s each on 16 vCPUs (AMD EPYC, AMD EPYC 9R45).", "r²SCAN single point on the perfect supercell in the DFT code, 2 runs (64 to 192 atoms): 23 to 65 s each on 16 vCPUs (AMD EPYC).", "PBEsol single point on the perfect supercell in the DFT code (192 atoms): 40 s on 16 vCPUs (AMD EPYC).", "RPBE single point on the perfect supercell in the DFT code (192 atoms): 39 s on 16 vCPUs (AMD EPYC).", "r²SCAN stresses of the perfect crystal, for its volume, in the DFT code (8 atoms): 58 s on 8 vCPUs (AMD EPYC).", "LAK residual resistivity in the DFT code, in which at least one calculation stopped for want of memory: 609 s on 16 vCPUs (AMD EPYC).", "LAK residual resistivity in the DFT code (192 atoms): 27 s on one H200."]}